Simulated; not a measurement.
{"formula": "Ca3CdF8", "space_group": "Pm-3m", "property": "relaxed structure and formation energy", "method": {"name": "r²SCAN", "program": "dft", "known_error": "On oxides and halides in our tests, it missed measured formation enthalpies by 0.07 eV per atom and volumes by 1% on average. Its competing phases and elements may have used any of our builds. Put on one zero, their energies agreed within 0.13 meV per atom in nine of ten, but about one magnetic run in fifty ended in another state."}, "notes": ["A learned potential took the relaxation's first steps, and DFT finished it. No distortion of lower symmetry was looked for, except any that an order of spins or orbitals brings, so the crystal may be unstable against one.", "The hull is built from a list of measured and predicted phases of these elements, in the same method. Most of those were relaxed by a learned potential and then loosely by DFT, which in a few left the potential's cell as it was.", "The formation energy is relative to fcc Ca, hcp Cd and F₂ molecules.", "Our list of phases has no other structure of this formula, so none was compared.", "The gap of a halide in r²SCAN is typically 25 to 35% too narrow, by our tests."], "structure": {"cell": {"a": 5.427}, "sites": [["Ca", "3c", 0, 0.5, 0.5], ["Cd", "1a", 0, 0, 0], ["F", "8g", 0.2496, 0.2496, 0.2496]], "relaxed_in": "r²SCAN", "before_relaxation": {"source": "a calculated one from the Alexandria database", "space_group": "Pm-3m", "cell": {"a": 5.506}, "sites": [["Ca", "3c", 0, 0.5, 0.5], ["Cd", "1a", 0, 0, 0], ["F", "8g", 0.2503, 0.2503, 0.2503]]}}, "values": {"formation_energy_eV_per_atom": -3.806, "energy_above_hull_meV_per_atom": 2, "cohesive_energy_eV_per_atom": 5.0, "band_gap_eV": 5.89, "gap_is_direct": false, "least_direct_gap_eV": 6.08, "density_g_per_cm3": 4.0, "volume_Å3_per_atom": 13.32, "magnetic_order": "none", "dimensions_of_bonding": 3, "is_polar": false, "nearest_neighbours_Å": {"Ca–F": 2.35, "Cd–F": 2.35}, "neighbours": {"Ca": "8 F at 2.35 Å [CaF₈ cube]", "Cd": "8 F at 2.35 Å [CdF₈ cube]", "F": "1 Cd at 2.35 Å and 3 Ca at 2.35 Å"}, "shortest_distances_of_other_pairs_Å": {"Ca–Ca": 3.84, "Ca–Cd": 3.84}, "lowest_mixture_of_other_formulas": [{"formula": "CaF2", "space_group": "Fm-3m", "share_of_atoms": 0.75, "formation_energy_eV_per_atom": -4.245, "structure_is_from": "the Materials Project"}, {"formula": "CdF2", "space_group": "Fm-3m", "share_of_atoms": 0.25, "formation_energy_eV_per_atom": -2.495, "structure_is_from": "the Materials Project"}], "energy_above_that_mixture_meV_per_atom": 2}, "notes_on_the_results": {"notes": ["Through its 8 F, Ca shares edges with 8 Ca and 4 Cd. Through its 8 F, Cd shares edges with 12 Ca.", "The relaxed crystal is itself among the listed phases, one from Alexandria.", "No moments survive from a start with parallel spins.", "The band gap is indirect, from X to Γ. The least direct gap lies at Γ."]}, "run_times": {"relaxation_and_ground_state": ["The learned potential PET-MAD, first guess at the structure, which DFT may not use (12 atoms): 8 s on 4 vCPUs (AMD EPYC).", "r²SCAN single point, 2 runs (12 atoms): 9 s (54 k-points, spin-polarised) and 9 s (256 k-points) on 4 vCPUs (Intel Xeon).", "r²SCAN relaxation (12 atoms, 54 k-points, 5 steps): 9 s on 4 vCPUs (Intel Xeon).", "r²SCAN single point with band energies, 3 runs (12 atoms, 54 k-points): from 7 s (bands at 7 k-points) to 11 s (bands at 36 k-points) on 4 vCPUs (Intel Xeon), summing to 26 s.", "Together these used 4.1 vCPU-minutes."]}}